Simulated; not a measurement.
{"formula": "InB4O7", "space_group": "Pmn2_1", "property": "relaxed structure and formation energy", "method": {"name": "r²SCAN", "program": "dft", "known_error": "On oxides and halides in our tests, it missed measured formation enthalpies by 0.07 eV per atom and volumes by 1% on average. Its competing phases and elements may have used any of our builds. Put on one zero, their energies agreed within 0.13 meV per atom in nine of ten, but about one magnetic run in fifty ended in another state."}, "notes": ["A learned potential took the relaxation's first steps, and DFT finished it. No distortion of lower symmetry was looked for, except any that an order of spins or orbitals brings, so the crystal may be unstable against one.", "The hull is built from a list of measured and predicted phases of these elements, in the same method. Most of those were relaxed by a learned potential and then loosely by DFT, which in a few left the potential's cell as it was.", "A label such as B1 counts that element's sites, in the structure's order.", "Our list of phases has no other structure of this formula, so none was compared.", "Its gap is called direct or indirect in the zone of the magnetic cell, which is twice as large as the crystal's primitive cell and folds its bands.", "r²SCAN can choose the wrong magnetic order, or give one to a crystal that really has none."], "caution": "Some of these results are doubtful; see the notes after them.", "structure": {"cell": {"a": 10.82, "b": 4.431, "c": 4.216}, "sites": [["In", "2a", 0, 0.1582, 0], ["B", "4b", 0.122, 0.6712, 0.4372], ["B", "4b", 0.2487, 0.825, 0.9085], ["O", "2a", 0, 0.767, 0.3272], ["O", "4b", 0.1364, 0.7303, 0.7692], ["O", "4b", 0.1426, 0.357, 0.3552], ["O", "4b", 0.2199, 0.8688, 0.2636]], "relaxed_in": "r²SCAN", "before_relaxation": {"source": "a calculated one from the Alexandria database", "space_group": "Pmn2_1", "cell": {"a": 10.937, "b": 4.477, "c": 4.259}, "sites": [["In", "2a", 0, 0.1559, 0], ["B", "4b", 0.1219, 0.6718, 0.4455], ["B", "4b", 0.2487, 0.8256, 0.9174], ["O", "2a", 0, 0.7629, 0.3368], ["O", "4b", 0.1362, 0.7342, 0.7769], ["O", "4b", 0.1438, 0.3586, 0.3681], ["O", "4b", 0.2186, 0.8709, 0.2712]]}}, "values": {"formation_energy_eV_per_atom": -2.326, "energy_above_hull_meV_per_atom": 76, "cohesive_energy_eV_per_atom": 6.25, "band_gap_eV": 1.08, "gap_is_direct": true, "least_direct_gap_eV": 1.08, "density_g_per_cm3": 4.44, "volume_Å3_per_atom": 8.42, "magnetic_order": "antiferromagnetic", "kind_of_order_is_decided_in_this_method": true, "net_moment_μB_per_formula_unit": 0.0, "dimensions_of_bonding": 3, "is_polar": true, "nearest_neighbours_Å": {"B–O": 1.41, "In–O": 2.22}, "neighbours": {"In": "5 O (1 at 2.22, 2 at 2.32 and 2 at 2.59 Å) [2 more O at 2.92 Å]", "B1 and B2": "4 O at 1.41 to 1.56 Å", "O1 and O3": "2 B at 1.44 to 1.46 Å (129° apart) and 1 In at 2.22 to 2.32 Å", "O2": "2 B at 1.41 and 1.43 Å (124° apart) and 1 In at 2.59 Å", "O4": "3 B (1 at 1.53, 1 at 1.54 and 1 at 1.56 Å)"}, "lowest_mixture_of_other_formulas": [{"formula": "B2O3", "space_group": "P3_121", "share_of_atoms": 0.694, "formation_energy_eV_per_atom": -2.544, "structure_is_from": "the Materials Project"}, {"formula": "InBO3", "space_group": "R-3c", "share_of_atoms": 0.278, "formation_energy_eV_per_atom": -2.287, "structure_is_from": "the Materials Project"}, {"formula": "In", "share_of_atoms": 0.028}], "energy_above_that_mixture_meV_per_atom": 76}, "notes_on_the_results": {"notes": ["Through its 5 O, In shares corners with 10 B. Through its 4 O, B1 shares corners with 3 In and 5 B (B–O–B 118 to 129°). Through its 4 O, B2 shares corners with 2 In and 6 B (B–O–B 117 to 129°).", "The formation energy is relative to tetragonal In, α-rhombohedral B and O₂ molecules.", "Where a spin is spread over several atoms, as here, the gap in r²SCAN was typically about half of HSE06's in our tests."]}, "run_times": {"relaxation_and_ground_state": ["The learned potential PET-MAD, first guess at the structure, which DFT may not use (24 atoms): 14 s on 4 vCPUs (Intel Xeon).", "r²SCAN single point, 5 runs (24 atoms): from 11 s (60 k-points, light settings) to 23 s (60 k-points, spin-polarised) on 4 vCPUs (AMD EPYC), summing to 93 s.", "r²SCAN single point, 9 runs (spin-polarised): from 8 s (24 atoms, 60 k-points, light settings) to 33 s (48 atoms, 108 k-points) on 16 vCPUs (AMD EPYC), summing to 2.0 min.", "r²SCAN relaxation (24 atoms, 100 k-points, spin-polarised, 6 steps): 21 s on 16 vCPUs (AMD EPYC).", "r²SCAN single point with band energies, 2 runs (48 atoms, 108 k-points, spin-polarised): 32 s (bands at 21 k-points) and 58 s (bands at 53 k-points) on 16 vCPUs (AMD EPYC).", "Together these used 70 vCPU-minutes."]}}